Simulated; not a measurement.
{"formula": "Cs2UI2Cl4", "space_group": "I4/mmm", "property": "Bader charges", "method": {"name": "r²SCAN+U (U = 1 eV on uranium), with Bader's analysis of the density", "program": "our DFT code", "known_error": "In our tests on over 100 crystals, our DFT code's and VASP's mean charges of an element differed by 0.01 e in the median, and by about 0.3 e at most, in perchlorates, where our DFT code's match a calculation with all the electrons."}, "notes": ["A Bader charge is not an oxidation state: in a salt it's usually smaller, and in an alloy it also counts how the atoms share the space.", "Our own script averages the atoms' charges, and gives any maximum of the density on a bond between two like atoms of a non-metal or metalloid to those atoms.", "The values leave out spin–orbit coupling.", "The remaining notes are on the crystal's structure and ground state.", "The ground state's moments on uranium are the spins alone, without the orbital moments that spin–orbit coupling brings. The real moments on uranium, and their order, may be quite different, or they may vanish.", "In our tests on UO₂, CeO₂ and CeF₃, the gap in r²SCAN+U was about 1 to 3 eV too narrow (against the measured gaps in Chen and Kaltsoyannis, J. Phys. Chem. C 126, 11426, 2022; Lukens et al., Chemical Science, 2023; and Itoh et al., Journal of Luminescence, 2009).", "With spin–orbit coupling a gap in r²SCAN+U is usually too narrow, so it needn't be nearer the real one than the gap without.", "r²SCAN+U can choose the wrong magnetic order, or give one to a crystal that really has none."], "caution": "The crystal's structure or ground state is in some doubt; see the notes after the results.", "values": {"mean_charges_e": {"Cs": 0.88, "U": 2.3, "I": -0.64, "Cl": -0.7}, "mean_basin_volumes_Å3": {"Cs": 42.0, "U": 19.6, "I": 53.1, "Cl": 36.9}}, "structure": {"cell": {"a": 7.993, "c": 11.275}, "sites": [["Cs", "4d", 0, 0.5, 0.25], ["U", "2a", 0, 0, 0], ["I", "4e", 0, 0, 0.2714], ["Cl", "8h", 0.2308, 0.2308, 0]], "relaxed_in": "r²SCAN+U (U = 1 eV on uranium)", "starting_structure": "a calculated one from the Alexandria database"}, "ground_state": {"method": "r²SCAN+U", "program": "our DFT code", "energy_above_hull_meV_per_atom": 8, "magnetic_order": "ferromagnetic", "kind_of_order_is_decided_in_this_method": false}, "notes_on_the_results": {"notes": ["The remaining notes are on the crystal's structure and ground state.", "The magnetic order is undecided, since the lowest states are too close to rank with confidence. The spins lie 8.0 Å or more apart and hardly couple, so they would be paramagnetic at all but the lowest temperatures."]}, "run_times": {"this_property": ["Our DFT code, r²SCAN+U single point with Bader charges (9 atoms, 128 k-points, spin-polarised): 68 s on 4 vCPUs (Intel Xeon)."]}}